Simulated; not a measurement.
{"formula": "CoP2", "space_group": "P2_1/c", "property": "relaxed structure and ground state", "method": {"name": "PBE0", "program": "dft", "in_general": "The crystal is relaxed with density functional theory in a plane-wave PAW code, using PBE0, a hybrid functional with a quarter of exact exchange, with spin. DFT starts from a learned potential's guess (PET-MAD or PET-OMat) where that lies near the starting structure, and from the starting structure too where the guess goes far. A few collinear magnetic orders are tried wherever a moment survives, and the relaxation keeps the starting symmetry unless such an order lowers it. All this is at 0 K, for perfectly ordered crystals, without zero-point energy, spin–orbit coupling, a Hubbard U or long-range dispersion forces. Here r²SCAN relaxes each crystal first and searches its magnetic orders. PBE0 then relaxes it again on a coarser k-mesh, and its energy is corrected to the usual mesh by the change that r²SCAN shows between the two. In HSE06, where we tested it, that leaves an error of about 2 meV per atom in an insulator, and up to 20 in a metal. Where both functionals give a crystal no moments and a gap of over 0.15 eV, and r²SCAN shows that the coarser mesh displaces its structure, that is corrected in the same way.", "caveats": ["The hcp Co that was compared keeps the crystal's symmetry. In our tests in HSE06, a state of its d orbitals with lower symmetry lay up to 0.11 eV per atom below that, though still above fcc Co.", "If this gap lies between the filled and the empty d levels of Co, a hybrid may overstate it, since in pyrite HSE06 sets such levels over 1 eV farther apart than GW does (Zhang and Jiang, 2021, Front. Chem. 9, 747972)."]}, "notes": ["The hcp Co that was compared keeps the crystal's symmetry. In our tests in HSE06, a state of its d orbitals with lower symmetry lay up to 0.11 eV per atom below that, though still above fcc Co."], "structure": {"cell": {"a": 5.496, "b": 5.508, "c": 5.555, "beta": 115.63}, "sites": [["Co", "4e", 0.2288, 0.0019, 0.2141], ["P", "4e", 0.16, 0.1278, 0.8186], ["P", "4e", 0.3405, 0.6264, 0.1353]], "relaxed_in": "PBE0", "starting_structure": "a measured one from the Crystallography Open Database", "before_relaxation": {"space_group": "P2_1/c", "cell": {"a": 5.551, "b": 5.549, "c": 5.614, "beta": 114.71}, "sites": [["Co", "4e", 0.2292, 0.0012, 0.2141], ["P", "4e", 0.1617, 0.1279, 0.818], ["P", "4e", 0.341, 0.6267, 0.1352]]}}, "values": {"volume_Å3_per_atom": 12.63, "density_g_per_cm3": 5.3, "formation_energy_eV_per_atom": -0.451, "band_gap_eV": 1.18, "least_direct_gap_eV": 1.18, "magnetic_order": "none"}, "measured": ["Measured at an unlisted temperature: a = 5.551 Å, b = 5.549 Å, c = 5.614 Å and β = 114.71° (Jeitschko et al., Journal of Solid State Chemistry 52, 320, 1984; COD 1536136). The relaxed volume is 3.5% smaller. In the measured cell, the relaxed fractional coordinates put every atom within 0.02 Å of its measured place."], "notes_on_the_results": {"notes": ["Relaxed CoP₂: space group P2_1/c, 12 atoms in the primitive cell, 12.63 Å³ per atom, 5.30 g/cm³", "Neighbours: Co has 6 P at 2.18 to 2.26 Å and 1 Co at 2.61 Å [CoP₆ octahedron, angles 79 to 106°]. P1 has 3 Co (1 at 2.18, 1 at 2.19 and 1 at 2.20 Å) and 1 P at 2.20 Å. P2 has 1 P at 2.20 Å and 3 Co (2 at 2.25 and 1 at 2.26 Å).", "Formation energy: −0.451 eV per atom, from ferromagnetic fcc Co (space group Fm-3m; PBE0 puts this form 130 meV per atom lower than hcp Co) and black P (space group Cmce; measured enthalpies start from red P or else from white P, which lies higher).", "Magnetism: no moments. No lower state with moments came from a search in r²SCAN, or from a start with high spins in PBE0.", "r²SCAN had relaxed the crystal to 12.93 Å³ per atom.", "Band gap (PBE0): 1.18 eV, direct, at the zone-boundary point k = (0.5, 0, 0). If this gap lies between the filled and the empty d levels of Co, a hybrid may overstate it, since in pyrite HSE06 sets such levels over 1 eV farther apart than GW does (Zhang and Jiang, 2021, Front. Chem. 9, 747972). On this structure r²SCAN's gap is 0.44 eV, and direct. Here k is in the reciprocal axes of the conventional cell."]}, "run_times": {"this_calculation": ["The learned potential PET-OMat, first guess at the structure, which DFT may not use (12 atoms): 7 s on 4 vCPUs (Intel Xeon).", "r²SCAN single point, 5 runs (12 atoms): from 5 s (48 k-points) to 13 s (256 k-points) on 4 vCPUs (AMD EPYC), summing to 47 s.", "r²SCAN relaxation (12 atoms, 128 k-points, 5 steps): 8 s on 16 vCPUs (Intel Xeon).", "PBE0 single point, 3 runs (12 atoms): from 21 s (48 k-points) to 75 s (48 k-points, spin-polarised) on 16 vCPUs (Intel Xeon), summing to 2.2 min.", "PBE0 single point (12 atoms, 48 k-points, spin-polarised): 2.1 min on 16 vCPUs (AMD EPYC).", "PBE0 relaxation (12 atoms, 48 k-points, 7 steps): 2.1 min on 16 vCPUs (Intel Xeon).", "r²SCAN single point with band energies (12 atoms, 144 k-points, bands at 243 k-points): 8 s on 16 vCPUs (AMD EPYC).", "r²SCAN single point with band energies, 2 runs (12 atoms, 144 k-points): 9 s (bands at 10 k-points) and 10 s (bands at 33 k-points) on 4 vCPUs (AMD EPYC).", "PBE0 single point with band energies (12 atoms, 90 k-points, bands at 5 k-points): 23 s on 16 vCPUs (AMD EPYC).", "Together these used 2.0 vCPU-hours."]}}